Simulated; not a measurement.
{"material": "amorphous SiO₂/largely crystalline HfO₂ with an oxide layer of 50% Ba and 50% Tl", "family": "dipole layers between amorphous silica and largely crystalline hafnia", "design": {"dopant": "Tl", "codopant": "Ba", "share": 50}, "added_cations_1e14_per_cm2": {"Ba": 3.63, "Tl": 3.63}, "method": "Learned potentials made this structure. NEP89 quenched the two films, and PET-MAD relaxed them, and then, with every mass set to 25 u, melted the middle of the stack at 5000 K, held it at 3200 K for 4.5 ps, cooled it to 1400 K in 9 ps and then to 100 K, and relaxed it. r²SCAN at 500 eV (PAW, Γ point, dipole correction) then relaxed it for up to 12 steps, towards 0.12 eV/Å. Atoms tagged 0 stayed where the potentials put them, and those tagged 2 moved as one body. The undoped stacks' and crystalline oxides' values were calculated beforehand in the DFT code, with the same PAW files. A threshold shift is the vacuum step of a blank, which is the same stack with a layer of HfO₂, less this stack's.", "check_against_measurements": "This method missed its check: for six elements, differences between mean shifts were 0.32 V off, where 0.25 was allowed and predicting no change gives 0.44. That supports a large change's direction, and not its size. The other quantities are unchecked. No measured shift was compared for Ba. No measured shift was compared for Tl.", "limits": "There is no silicon channel, gate metal or fixed charge, and the layer was put at the interface by hand. The potentials have no explicit long-range electrostatics. PET-MAD's energies favour large dipoles more than r²SCAN's do, so it probably exaggerates differences between layers. The slab's free faces can set its gap. The melt's height is fixed by an assumed volume for each oxide, which the added thickness mostly repeats.", "note": "This is one small glass. Its step scatters from glass to glass by 0.6 to 1.2 V, depending on the layer, so only the mean of many is a prediction. A state's shares are as the DFT code divides it among the atoms, and another division would give other shares.", "zero_of_the_shifts": "The blank only adds HfO₂ to HfO₂, which should shift nothing, yet its vacuum step lies 0.26 ± 0.05 V from that of the stack with no layer, for an unknown cause. So the zero of these shifts is unsure by about that much, and those from the blank were mostly more negative than the measured ones.", "threshold_shift_of_all_cells_V": {"mean": -1.198, "standard_error": 0.087, "cells": 123, "mean_from_the_stack_with_no_layer": -0.944}, "r2SCAN": {"vacuum_step_hafnia_less_silica_eV": 1.691, "slab_gap_eV": 1.971, "highest_filled_state_shares": {"O": 0.53, "Si": 0.01, "Hf": 0.03, "Ba": 0.01, "Tl": 0.43}, "lowest_empty_state_shares": {"O": 0.67, "Si": 0.31, "Hf": 0.0, "Ba": 0.02, "Tl": 0.0}, "threshold_shift_V": -3.393, "largest_force_left_eV_per_angstrom": 0.093, "dopants": {"Ba": {"effective_coordination_number": 5.81, "oxygen_bond_angstrom": 2.719, "share_of_its_oxygens_on_Si": 0.41, "share_of_its_oxygens_on_Hf": 0.68}, "Tl": {"effective_coordination_number": 3.01, "oxygen_bond_angstrom": 2.542, "share_of_its_oxygens_on_Si": 0.29, "share_of_its_oxygens_on_Hf": 0.71}}, "Si_O_Si_bridges": 45, "oxygens_on_one_Si": 6, "O_O_bonds": 0}, "structure_from_the_learned_potentials": {"cell_angstrom": [10.5, 10.5, 29.0], "elements": "O O O O O Si Si Si Si O Si Si O O O O O O O O Si Si O O Si Si O O O O Si O O Si Si O O Si O O Si Si Si Si O Si O O O O O O Si Si O O O Si O O O O O Si O O O O O Si O O Hf O Hf Hf Hf Hf O O O O O O O O O O O Hf O O O O O O O O O O O O O O Hf Hf Hf O O O O O Hf Hf Hf O O O O O Hf Hf Hf Hf Hf Hf O Hf O Hf Hf O O O O O Hf Hf O O Hf O O O Ba Tl O O O Tl Tl Ba O O Ba Tl Ba O", "tags": "01101001111001001110010101100011110000111111101110000111000000000011100122111121112121122122212112121221121221212121121212212222112211112122211211111111111111", "positions_angstrom": [[1.5, 6.109, 8.434], [0.103, 1.075, 11.437], [10.24, 8.914, 11.518], [9.453, 1.032, 5.107], [0.055, 6.142, 12.224], [4.208, 8.184, 6.112], [9.647, 2.476, 5.902], [7.425, 9.757, 13.306], [0.279, 7.414, 11.262], [3.694, 9.327, 10.298], [8.714, 3.933, 8.964], [3.072, 6.487, 8.301], [7.533, 4.379, 7.804], [8.367, 9.508, 14.544], [8.498, 3.562, 5.489], [2.8, 2.696, 7.426], [1.872, 1.703, 9.556], [9.648, 2.775, 9.72], [4.322, 7.518, 12.157], [9.347, 2.106, 7.465], [7.524, 4.675, 6.217], [0.172, 4.482, 12.508], [7.769, 8.031, 7.546], [6.583, 4.825, 12.449], [6.704, 9.218, 7.576], [10.454, 6.319, 8.538], [6.541, 8.38, 12.964], [3.265, 4.152, 5.342], [8.193, 6.123, 5.833], [9.105, 8.671, 5.306], [0.585, 2.314, 10.448], [5.41, 0.63, 11.025], [9.176, 0.134, 9.553], [5.897, 1.525, 12.329], [9.963, 10.041, 5.619], [0.976, 9.902, 5.099], [5.645, 8.907, 6.391], [2.952, 1.328, 8.291], [7.204, 2.32, 11.737], [0.982, 3.652, 11.297], [5.104, 7.8, 13.648], [3.405, 7.843, 10.884], [9.566, 10.353, 11.113], [7.666, 3.859, 11.794], [9.878, 4.856, 8.372], [2.338, 2.895, 5.87], [6.351, 0.474, 13.491], [3.821, 6.724, 9.747], [7.83, 4.462, 10.235], [3.351, 7.867, 7.465], [0.69, 3.065, 5.738], [9.98, 10.101, 7.241], [4.397, 5.188, 5.98], [4.915, 10.266, 9.782], [5.982, 9.207, 9.079], [5.333, 6.336, 14.283], [5.934, 4.643, 5.777], [2.359, 10.478, 5.714], [3.961, 5.355, 7.548], [3.424, 9.337, 5.292], [2.252, 0.192, 7.346], [2.692, 1.472, 5.12], [4.458, 0.77, 8.555], [8.807, 7.499, 6.439], [10.143, 7.243, 7.302], [4.354, 6.725, 5.365], [9.952, 7.007, 9.902], [0.73, 4.198, 13.94], [9.129, 3.957, 12.434], [9.003, 0.622, 8.022], [7.481, 0.161, 7.593], [1.853, 7.621, 11.101], [3.973, 5.038, 23.472], [5.123, 3.287, 23.897], [7.903, 8.752, 19.716], [5.232, 3.36, 17.794], [0.446, 6.834, 18.35], [0.298, 10.167, 18.481], [10.373, 3.297, 23.901], [1.562, 3.416, 20.253], [1.642, 5.051, 18.179], [3.738, 2.008, 17.521], [2.681, 3.294, 23.848], [9.684, 8.266, 18.997], [5.443, 5.038, 22.083], [8.935, 0.134, 19.148], [7.048, 6.787, 20.215], [5.442, 8.54, 22.08], [10.369, 10.296, 23.896], [5.165, 4.248, 14.172], [7.927, 10.294, 23.846], [7.969, 8.544, 21.889], [5.444, 1.541, 22.078], [6.542, 1.807, 18.08], [2.678, 10.291, 23.843], [6.688, 10.285, 20.298], [1.182, 1.588, 18.464], [2.722, 1.546, 21.888], [0.03, 10.468, 16.567], [2.72, 8.545, 21.884], [1.633, 8.592, 18.154], [5.12, 10.29, 23.893], [5.118, 6.788, 23.896], [4.38, 8.745, 14.671], [5.512, 6.732, 18.663], [1.308, 10.296, 22.37], [2.909, 1.589, 19.574], [7.971, 5.042, 21.891], [10.369, 6.793, 23.897], [4.144, 8.021, 17.947], [7.926, 6.797, 23.846], [0.238, 6.862, 16.397], [6.561, 3.29, 22.371], [7.593, 1.55, 19.731], [1.311, 3.297, 22.372], [1.507, 10.205, 20.246], [4.213, 6.757, 20.176], [7.973, 1.546, 21.89], [3.921, 10.369, 19.407], [7.93, 3.294, 23.848], [2.985, 5.038, 19.752], [3.97, 8.539, 23.469], [9.221, 8.543, 23.474], [7.944, 4.833, 19.775], [6.557, 6.79, 22.372], [9.224, 5.043, 23.475], [2.676, 6.795, 23.839], [3.976, 1.54, 23.472], [10.374, 3.232, 16.691], [0.266, 3.503, 18.587], [6.559, 10.292, 22.371], [0.192, 8.545, 22.084], [9.636, 5.37, 18.873], [6.732, 5.037, 18.229], [1.612, 6.797, 20.173], [6.685, 3.32, 20.325], [9.224, 1.546, 23.475], [3.003, 8.574, 19.68], [0.194, 1.549, 22.084], [2.722, 5.04, 21.886], [1.306, 6.794, 22.368], [6.797, 8.337, 18.138], [4.876, 2.554, 12.972], [0.192, 5.044, 22.082], [1.925, 2.402, 15.461], [8.564, 1.433, 16.045], [4.232, 5.244, 17.978], [5.811, 3.554, 15.862], [4.072, 3.289, 19.706], [9.373, 4.916, 15.43], [0.389, 8.951, 14.866], [5.099, 10.207, 16.999], [3.379, 4.374, 14.74], [9.05, 2.997, 19.496], [6.678, 6.826, 10.712], [7.69, 7.448, 15.888], [2.922, 6.567, 15.942], [8.179, 10.2, 11.913]]}, "structure_after_r2SCAN": {"cell_angstrom": [10.5, 10.5, 29.0], "elements": "O O O O O Si Si Si Si O Si Si O O O O O O O O Si Si O O Si Si O O O O Si O O Si Si O O Si O O Si Si Si Si O Si O O O O O O Si Si O O O Si O O O O O Si O O O O O Si O O Hf O Hf Hf Hf Hf O O O O O O O O O O O Hf O O O O O O O O O O O O O O Hf Hf Hf O O O O O Hf Hf Hf O O O O O Hf Hf Hf Hf Hf Hf O Hf O Hf Hf O O O O O Hf Hf O O Hf O O O Ba Tl O O O Tl Tl Ba O O Ba Tl Ba O", "tags": "01101001111001001110010101100011110000111111101110000111000000000011100122111121112121122122212112121221121221212121121212212222112211112122211211111111111111", "positions_angstrom": [[1.5, 6.109, 8.434], [0.148, 1.079, 11.39], [10.167, 8.897, 11.471], [9.453, 1.032, 5.107], [0.043, 6.125, 12.183], [4.208, 8.184, 6.112], [9.647, 2.476, 5.902], [7.475, 9.982, 13.321], [0.293, 7.42, 11.266], [3.652, 9.359, 10.224], [8.734, 3.972, 8.96], [3.072, 6.487, 8.301], [7.533, 4.379, 7.804], [8.447, 9.794, 14.536], [8.498, 3.562, 5.489], [2.8, 2.696, 7.426], [1.875, 1.703, 9.528], [9.655, 2.794, 9.693], [4.431, 7.667, 12.084], [9.347, 2.106, 7.465], [7.524, 4.675, 6.217], [0.207, 4.461, 12.472], [7.769, 8.031, 7.546], [6.703, 4.95, 12.426], [6.704, 9.218, 7.576], [10.46, 6.309, 8.53], [6.607, 8.603, 12.968], [3.265, 4.152, 5.342], [8.193, 6.123, 5.833], [9.105, 8.671, 5.306], [0.598, 2.333, 10.418], [5.368, 0.666, 11.04], [9.186, 0.135, 9.538], [5.874, 1.675, 12.275], [9.963, 10.041, 5.619], [0.976, 9.902, 5.099], [5.645, 8.907, 6.391], [2.952, 1.328, 8.291], [7.141, 2.437, 11.559], [1.014, 3.68, 11.222], [5.159, 8.015, 13.606], [3.419, 7.885, 10.867], [9.583, 10.383, 11.104], [7.714, 3.926, 11.75], [9.886, 4.856, 8.289], [2.338, 2.895, 5.87], [6.393, 0.692, 13.463], [3.794, 6.74, 9.744], [7.924, 4.589, 10.22], [3.351, 7.867, 7.465], [0.69, 3.065, 5.738], [9.98, 10.101, 7.241], [4.397, 5.188, 5.98], [4.908, 10.288, 9.795], [5.988, 9.23, 9.082], [5.43, 6.559, 14.213], [5.934, 4.643, 5.777], [2.359, 10.478, 5.714], [3.961, 5.355, 7.548], [3.424, 9.337, 5.292], [2.252, 0.192, 7.346], [2.692, 1.472, 5.12], [4.458, 0.77, 8.555], [8.807, 7.499, 6.439], [10.143, 7.243, 7.302], [4.354, 6.725, 5.365], [9.981, 6.999, 9.888], [0.806, 4.183, 13.872], [9.179, 3.878, 12.387], [9.003, 0.622, 8.022], [7.481, 0.161, 7.593], [1.868, 7.669, 11.149], [4.193, 5.464, 23.336], [5.343, 3.712, 23.761], [8.12, 9.177, 19.591], [5.481, 3.743, 17.818], [0.636, 7.253, 18.244], [0.53, 10.576, 18.333], [10.593, 3.722, 23.765], [1.781, 3.83, 20.121], [1.841, 5.472, 18.049], [3.991, 2.37, 17.498], [2.901, 3.72, 23.712], [9.906, 8.703, 18.879], [5.664, 5.464, 21.947], [9.142, 0.559, 18.896], [7.258, 7.215, 20.074], [5.663, 8.965, 21.944], [10.59, 10.721, 23.76], [5.217, 4.469, 14.12], [8.148, 10.72, 23.71], [8.19, 8.969, 21.753], [5.664, 1.967, 21.942], [6.821, 2.201, 17.934], [2.899, 10.717, 23.707], [6.938, 10.718, 20.158], [1.405, 2.005, 18.332], [2.943, 1.972, 21.752], [0.359, 10.875, 16.383], [2.941, 8.971, 21.748], [1.843, 8.985, 18.007], [5.34, 10.716, 23.757], [5.338, 7.214, 23.76], [4.39, 8.994, 14.547], [5.715, 7.149, 18.545], [1.529, 10.722, 22.234], [3.119, 1.984, 19.475], [8.192, 5.468, 21.755], [10.589, 7.218, 23.761], [4.347, 8.421, 17.825], [8.147, 7.222, 23.71], [0.356, 7.258, 16.28], [6.782, 3.716, 22.235], [7.861, 1.969, 19.605], [1.532, 3.722, 22.236], [1.712, 10.626, 20.089], [4.425, 7.181, 20.06], [8.193, 1.971, 21.754], [4.143, 10.759, 19.324], [8.15, 3.72, 23.712], [3.193, 5.456, 19.637], [4.191, 8.965, 23.333], [9.442, 8.969, 23.338], [8.15, 5.261, 19.654], [6.778, 7.216, 22.236], [9.445, 5.468, 23.339], [2.897, 7.221, 23.703], [4.196, 1.966, 23.336], [10.519, 3.573, 16.641], [0.47, 3.929, 18.507], [6.78, 10.717, 22.235], [0.413, 8.971, 21.948], [9.836, 5.79, 18.746], [6.958, 5.462, 18.084], [1.817, 7.215, 20.033], [6.872, 3.736, 20.138], [9.445, 1.971, 23.339], [3.209, 8.978, 19.559], [0.415, 1.975, 21.949], [2.942, 5.466, 21.75], [1.527, 7.22, 22.232], [7.013, 8.757, 18.01], [4.885, 2.74, 12.9], [0.413, 5.47, 21.946], [2.094, 2.58, 15.541], [8.788, 1.789, 15.896], [4.446, 5.635, 17.895], [5.899, 3.869, 15.803], [4.279, 3.702, 19.626], [9.497, 5.144, 15.34], [0.566, 9.247, 14.768], [5.329, 10.612, 16.941], [3.436, 4.654, 14.641], [9.292, 3.441, 19.466], [6.9, 7.006, 10.901], [7.984, 7.725, 15.923], [3.069, 6.853, 15.904], [8.198, 10.349, 11.89]]}, "run_times": ["melt and quench of 2 cells with the learned potential PET-MAD, 64 runs (158 atoms): 1,939 to 5,186 s each on 4 vCPUs (AMD EPYC, Intel Xeon).", "r²SCAN relaxation, 123 runs (158 atoms): 122 to 1,612 s each on 16 vCPUs (AMD EPYC, Intel Xeon).", "HSE06 single point, 4 runs (158 atoms): 371 to 1,193 s each on 16 vCPUs (AMD EPYC, Intel Xeon)."]}